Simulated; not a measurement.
{"formula": "Ca3AsN", "space_group": "Pnma", "property": "lattice thermal conductivity", "of": {"temperature_K": 600}, "method": {"name": "the phonons' Boltzmann equation with three-phonon, four-phonon and isotope scattering, and wave-like tunnelling between branches, on forces from r²SCAN", "program": "The DFT code, phono3py 4.13 and FourPhonon 1.3, with our own scripts for the force constants", "known_error": "In our test of r²SCAN near 300 K on 7 crystals with such strongly damped phonons, it was typically a factor of 1.4 from the measured value, and mostly too low."}, "notes": ["The conductivity is a mean over directions, for the perfect lattice as it is at 0 K, whether or not that survives to this temperature.", "The force constants were fitted to the forces in 70 randomly displaced supercells, with Born charges found by perturbation theory with r²SCAN.", "The strongest bonds set the cubic forces' share, which says little of a loosely held atom.", "The carriers' medians are weighted by the heat that each mode carries, and that of the free path needn't be the product of the other two. These medians follow whichever modes still carry the heat, so more scattering can raise them.", "Branches are counted from the lowest at each wavevector.", "The phonons' mesh has 405 wavevectors, and a listed mode's share of the heat is that of all its equivalent wavevectors together. The modes nearest Γ also stand for the longer waves that the mesh misses, so their shares, and those of the lowest frequencies, depend on the mesh. The four-phonon rates are sampled at random, so the lifetime and share of a mode that is scattered mostly that way can be far off.", "Tunnelling between branches is in the conductivity, and is left out of the shares of the heat and of the medians.", "The grains' walls are taken to scatter every phonon.", "An element's sites are numbered in the order in which the structure lists them.", "Wavevectors q are in the reciprocal axes of the conventional cell.", "The remaining notes are on the crystal's structure and ground state.", "The gap in r²SCAN is typically 20 to 30% too narrow, by our tests."], "caution": "Some of these results are doubtful; see the notes after them.", "structure": {"cell": {"a": 6.699, "b": 9.502, "c": 6.701}, "sites": [["Ca", "4c", 0.0062, 0.25, 0.0396], ["Ca", "8d", 0.2186, 0.0204, 0.7186], ["As", "4c", 0.4834, 0.25, -0.0019], ["N", "4a", 0, 0, 0]], "relaxed_in": "r²SCAN", "starting_structure": "a measured one from the Crystallography Open Database"}, "values": {"conductivity_W_per_m_K": 1.4, "conductivity_by_axis_W_per_m_K": {"a": 1.4, "b": 1.4, "c": 1.4}, "isotopically_pure_conductivity_W_per_m_K": 1.4, "conductivity_in_100_nm_grains_W_per_m_K": 1.3, "frequency_below_which_heat_is_carried_in_100_nm_grains_cm-1": {"50%": 165, "90%": 399}, "percent_of_heat_by_the_lowest_three_branches_in_100_nm_grains": 28, "lattice_thermal_diffusivity_mm2_per_s": 0.72, "isochoric_heat_capacity_MJ_per_m3_K": 1.89, "heat_carriers": {"median_free_path_nm": 1.2, "median_speed_km_per_s": 2.3, "median_lifetime_ps": 0.59, "percent_of_heat_capacity_that_carries_half_the_heat": 10}, "frequency_below_which_heat_is_carried_cm-1": {"50%": 137, "90%": 398}, "percent_of_heat_by_frequency_cm-1": {"0 to 50": 27, "50 to 100": 17, "100 to 150": 8, "150 to 200": 9, "200 to 250": 10, "250 to 300": 4, "300 to 350": 6, "350 to 400": 10, "400 to 450": 7, "over 450": 2}, "percent_of_heat_by_branch": {"1": 10, "2": 18, "3": 5, "4": 2, "5": 2, "6": 1, "7 to 60": 61}, "modes_that_carry_the_most_heat": [{"branch": 2, "at": "q = (1/9, 0, 0)", "equivalent_wavevectors": 2, "frequency_cm-1": 22, "speed_km_per_s": 3.9, "lifetime_ps": 27, "percent_of_heat": 3.5}, {"branch": 2, "at": "q = (0, 0, 1/9)", "equivalent_wavevectors": 2, "frequency_cm-1": 21, "speed_km_per_s": 3.8, "lifetime_ps": 23, "percent_of_heat": 2.9}, {"branch": 2, "at": "q = (1/9, 0, 1/9)", "equivalent_wavevectors": 4, "frequency_cm-1": 30, "speed_km_per_s": 3.7, "lifetime_ps": 11, "percent_of_heat": 2.4}, {"branch": 2, "at": "q = (0, 1/5, 0)", "equivalent_wavevectors": 2, "frequency_cm-1": 27, "speed_km_per_s": 3.7, "lifetime_ps": 14, "percent_of_heat": 2.3}, {"branch": 1, "at": "q = (0, 1/5, 0)", "equivalent_wavevectors": 2, "frequency_cm-1": 27, "speed_km_per_s": 3.7, "lifetime_ps": 12, "percent_of_heat": 2.0}, {"branch": 1, "at": "q = (1/9, 0, 1/9)", "equivalent_wavevectors": 4, "frequency_cm-1": 28, "speed_km_per_s": 3.3, "lifetime_ps": 9.2, "percent_of_heat": 1.6}, {"branch": 2, "at": "q = (1/9, 1/5, 1/9)", "equivalent_wavevectors": 8, "frequency_cm-1": 39, "speed_km_per_s": 3.4, "lifetime_ps": 2.9, "percent_of_heat": 1.0}, {"branch": 2, "at": "q = (0, 1/5, 1/9)", "equivalent_wavevectors": 4, "frequency_cm-1": 33, "speed_km_per_s": 3.4, "lifetime_ps": 4.5, "percent_of_heat": 0.9}], "heat_capacity_weighted_anharmonic_linewidth_percent_of_frequency": 6.6, "cubic_forces_at_classical_thermal_displacements_percent_of_harmonic": 22, "four_phonon_percent_of_heat_carrying_phonons_scattering": 22, "tunnelling_percent_of_conductivity": 33}, "ground_state": {"method": "r²SCAN", "program": "dft", "energy_above_hull_meV_per_atom": 0, "magnetic_order": "none"}, "notes_on_the_results": {"notes": ["The conductivity would be 23% higher without four-phonon scattering, and unchanged in the relaxation-time approximation.", "Our own correction for the longest sound waves, which phono3py's mesh samples poorly, gives 6% of the conductivity.", "Tunnelling isn't calculated again for the mean values without four-phonon scattering, with one isotope of each element and in grains, but is held at 0.45 W/(m K).", "By the fitted force constants, the lowest optical mode at Γ is 39 cm⁻¹, with 93% of its kinetic energy on Ca (47% on Ca1 and 46% on Ca2); and the lowest mode of the waves that double the cell, at q = (1/2, 0, 1/2), is 36 cm⁻¹, with 90% of its kinetic energy on Ca (47% on Ca1 and 44% on Ca2). Under 40 cm⁻¹ the fit can be off by tens of cm⁻¹, and can hide a weak instability.", "At 600 K its phonons are strongly damped. Heat then also shifts their frequencies, which is left out, and can change the value by a third or more.", "A separate calculation of its harmonic spectrum, by frozen waves, found no imaginary mode at its own wavevectors."]}, "run_times": {"this_property": ["Drawing of randomly displaced supercells: 2 s on 4 vCPUs (Intel Xeon).", "r²SCAN single point, 74 runs: from 14 s (60 atoms, 2×2×2 k-mesh) to 1.7 min (100 atoms, 12 k-points) on 16 vCPUs (AMD EPYC), summing to 39 min.", "r²SCAN DFPT permittivity and Born charges with their ground state (20 atoms, 72 k-points, further k-points of its own for the field's response): 90 s on 16 vCPUs (AMD EPYC).", "phono3py and FourPhonon, phonon Boltzmann transport with three-phonon scattering and randomly sampled four-phonon processes, after a fit of force constants to given forces (20 atoms, 405 three-phonon q-points): 5.4 min on 16 vCPUs (AMD EPYC).", "Together these used 12 vCPU-hours."]}}